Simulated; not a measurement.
{"material": "amorphous SiO₂/largely crystalline HfO₂ with an oxide layer of 75% Th and 25% Ge", "family": "dipole layers between amorphous silica and largely crystalline hafnia", "design": {"dopant": "Ge", "codopant": "Th", "share": 75}, "added_cations_1e14_per_cm2": {"Ge": 1.81, "Th": 5.44}, "method": "Learned potentials made this structure. NEP89 quenched the two films, and PET-MAD relaxed them, and then, with every mass set to 25 u, melted the middle of the stack at 5000 K, held it at 3200 K for 4.5 ps, cooled it to 1400 K in 9 ps and then to 100 K, and relaxed it. r²SCAN at 500 eV (PAW, Γ point, dipole correction) then relaxed it for up to 12 steps, towards 0.12 eV/Å. Atoms tagged 0 stayed where the potentials put them, and those tagged 2 moved as one body. The undoped stacks' and crystalline oxides' values were calculated beforehand in the DFT code, with the same PAW files. A threshold shift is the vacuum step of a blank, which is the same stack with a layer of HfO₂, less this stack's.", "check_against_measurements": "This method missed its check: for six elements, differences between mean shifts were 0.32 V off, where 0.25 was allowed and predicting no change gives 0.44. That supports a large change's direction, and not its size. The other quantities are unchecked. No measured shift was compared for Ge. No measured shift was compared for Th.", "limits": "There is no silicon channel, gate metal or fixed charge, and the layer was put at the interface by hand. The potentials have no explicit long-range electrostatics. PET-MAD's energies favour large dipoles more than r²SCAN's do, so it probably exaggerates differences between layers. The slab's free faces can set its gap. The melt's height is fixed by an assumed volume for each oxide, which the added thickness mostly repeats.", "note": "This is one small glass. Its step scatters from glass to glass by 0.6 to 1.2 V, depending on the layer, so only the mean of many is a prediction. A state's shares are as the DFT code divides it among the atoms, and another division would give other shares.", "zero_of_the_shifts": "The blank only adds HfO₂ to HfO₂, which should shift nothing, yet its vacuum step lies 0.26 ± 0.05 V from that of the stack with no layer, for an unknown cause. So the zero of these shifts is unsure by about that much, and those from the blank were mostly more negative than the measured ones.", "threshold_shift_of_all_cells_V": {"mean": -0.305, "standard_error": 0.062, "cells": 126, "mean_from_the_stack_with_no_layer": -0.036}, "r2SCAN": {"vacuum_step_hafnia_less_silica_eV": -1.118, "slab_gap_eV": 3.992, "highest_filled_state_shares": {"Si": 0.0, "O": 0.94, "Hf": 0.05, "Ge": 0.0, "Th": 0.01}, "lowest_empty_state_shares": {"Si": 0.02, "O": 0.5, "Hf": 0.16, "Ge": 0.03, "Th": 0.29}, "threshold_shift_V": -0.903, "largest_force_left_eV_per_angstrom": 0.145, "dopants": {"Ge": {"effective_coordination_number": 3.89, "oxygen_bond_angstrom": 1.771, "share_of_its_oxygens_on_Si": 0.25, "share_of_its_oxygens_on_Hf": 0.25}, "Th": {"effective_coordination_number": 5.35, "oxygen_bond_angstrom": 2.337, "share_of_its_oxygens_on_Si": 0.24, "share_of_its_oxygens_on_Hf": 0.52}}, "Si_O_Si_bridges": 44, "oxygens_on_one_Si": 8, "O_O_bonds": 0}, "structure_from_the_learned_potentials": {"cell_angstrom": [10.5, 10.5, 29.0], "elements": "Si O O Si O O Si O O O O O O O O O O O Si Si O Si O O O O Si Si O O Si O O Si Si O Si O Si Si O O O O Si Si O O O O O O O Si Si O O O Si Si Si O O Si O O O Si O O O Si O Hf Hf O Hf O O O Hf O O Hf O O O O O O Hf Hf Hf O O O O Hf O Hf Hf O O Hf Hf O O Hf O Hf Hf O Hf O Hf O Hf O O O O O Hf O O Hf O O O Hf O O O O O O O O O O O Hf O Hf O Ge O Th O Th O O O Th O O O Th Ge O Th O O O O O Th O", "tags": "110110010111001001101111011001000100010100000111100100100011011010001010111222122112212221121211222211121221122221121111221122121121211221221112111111111111111111111111", "positions_angstrom": [[4.27, 9.714, 11.248], [3.604, 6.86, 9.366], [6.627, 9.704, 5.15], [10.306, 2.018, 13.751], [6.506, 7.129, 14.436], [6.718, 4.893, 7.344], [4.509, 2.993, 8.057], [5.884, 2.921, 8.908], [7.6, 8.615, 7.442], [0.096, 1.099, 12.418], [5.224, 5.662, 11.12], [6.99, 9.616, 9.783], [5.556, 5.339, 5.006], [1.045, 4.351, 5.667], [3.932, 9.918, 9.683], [8.348, 3.036, 8.007], [1.243, 9.675, 5.281], [7.468, 4.682, 9.97], [1.025, 6.22, 10.823], [0.204, 8.68, 6.057], [4.458, 8.114, 11.466], [7.095, 10.097, 11.329], [3.141, 10.151, 12.354], [1.033, 7.603, 9.931], [4.457, 6.346, 7.126], [8.309, 0.667, 11.317], [3.964, 6.667, 10.915], [7.862, 9.688, 6.227], [9.864, 2.401, 5.97], [2.568, 5.999, 11.456], [4.021, 10.445, 8.166], [7.293, 3.114, 5.559], [2.915, 6.08, 5.033], [0.809, 3.288, 9.632], [3.371, 5.82, 8.189], [4.822, 3.277, 6.477], [7.117, 3.914, 8.587], [10.095, 2.29, 10.13], [1.555, 5.878, 5.923], [6.786, 5.96, 10.71], [3.652, 4.265, 8.606], [3.831, 10.454, 5.046], [1.917, 5.953, 7.504], [3.85, 1.557, 8.256], [6.113, 4.17, 6.005], [9.884, 0.902, 10.944], [6.703, 7.08, 9.532], [0.592, 4.886, 9.981], [5.575, 0.145, 11.625], [1.891, 1.73, 5.899], [5.171, 9.845, 7.185], [2.082, 2.824, 10.526], [8.015, 0.734, 6.715], [0.844, 2.901, 6.403], [7.568, 7.539, 13.25], [9.223, 9.119, 5.549], [2.683, 10.059, 7.331], [0.941, 3.118, 8.017], [0.039, 8.71, 9.269], [7.574, 8.327, 9.014], [2.395, 0.167, 5.844], [6.57, 3.428, 15.383], [8.937, 7.831, 14.076], [8.362, 2.306, 6.536], [0.023, 10.137, 10.106], [4.749, 7.971, 5.127], [0.517, 7.113, 5.666], [4.431, 6.442, 5.512], [9.086, 8.039, 9.487], [0.293, 8.938, 7.664], [0.848, 3.295, 13.668], [5.069, 9.499, 5.586], [8.117, 8.816, 18.252], [6.595, 1.992, 19.833], [8.999, 0.229, 18.374], [3.834, 9.016, 22.174], [4.952, 7.267, 22.463], [6.317, 0.264, 23.935], [8.796, 2.597, 13.833], [3.833, 5.521, 22.175], [4.95, 0.266, 22.46], [0.445, 9.785, 18.01], [8.229, 5.531, 18.016], [7.615, 9.01, 23.564], [3.834, 2.018, 22.172], [0.447, 7.224, 20.106], [9.085, 5.513, 22.175], [6.361, 2.01, 21.977], [8.759, 0.26, 23.986], [4.382, 10.163, 14.843], [0.286, 9.872, 16.033], [2.367, 9.014, 23.568], [1.185, 5.369, 19.714], [3.51, 3.768, 23.987], [0.047, 1.956, 18.215], [2.428, 3.306, 19.322], [8.759, 3.759, 23.984], [4.949, 3.769, 22.46], [8.764, 7.262, 23.992], [7.612, 2.01, 23.561], [3.944, 0.024, 18.788], [5.385, 9.079, 18.349], [2.858, 8.674, 18.892], [2.364, 2.017, 23.563], [4.284, 7.275, 18.463], [1.068, 3.767, 23.937], [9.086, 9.01, 22.174], [1.13, 9.121, 19.813], [7.858, 7.204, 20.278], [10.203, 7.262, 22.466], [10.199, 3.762, 22.461], [1.115, 9.005, 21.983], [7.614, 5.511, 23.564], [7.677, 0.214, 19.98], [6.808, 8.852, 19.892], [3.516, 7.269, 23.994], [1.11, 1.94, 19.895], [4.184, 7.098, 16.524], [1.946, 5.264, 15.208], [5.173, 0.364, 20.366], [6.363, 9.008, 21.979], [6.322, 7.262, 23.937], [4.192, 3.985, 18.635], [5.539, 5.543, 18.336], [6.318, 3.765, 23.935], [2.364, 5.517, 23.567], [10.445, 3.75, 20.293], [1.111, 2.01, 21.979], [5.251, 3.741, 20.345], [9.17, 3.708, 18.362], [6.362, 5.512, 21.978], [9.466, 3.327, 16.348], [1.112, 5.51, 21.981], [0.484, 4.785, 17.95], [3.034, 2.158, 14.696], [3.51, 0.268, 23.985], [9.084, 2.009, 22.171], [10.307, 0.21, 20.296], [1.073, 7.261, 23.942], [1.068, 0.266, 23.936], [7.784, 3.749, 19.958], [6.874, 5.571, 19.895], [5.282, 7.28, 20.311], [10.2, 0.261, 22.461], [3.022, 5.763, 19.074], [3.183, 9.258, 13.984], [7.303, 8.922, 12.403], [0.633, 6.812, 14.228], [8.83, 5.439, 15.005], [4.429, 5.788, 14.882], [3.81, 3.781, 16.639], [0.378, 1.25, 15.082], [10.391, 7.787, 16.202], [8.259, 7.274, 16.465], [8.93, 10.255, 16.329], [3.176, 0.864, 17.154], [1.471, 9.169, 14.487], [4.832, 1.704, 15.864], [8.273, 3.752, 15.114], [4.164, 4.241, 13.307], [1.433, 3.297, 16.183], [5.149, 2.032, 18.333], [3.245, 7.492, 13.844], [2.378, 0.375, 20.009], [7.923, 1.968, 18.19], [7.569, 6.392, 12.054], [2.833, 2.785, 12.582], [0.144, 6.425, 12.137]]}, "structure_after_r2SCAN": {"cell_angstrom": [10.5, 10.5, 29.0], "elements": "Si O O Si O O Si O O O O O O O O O O O Si Si O Si O O O O Si Si O O Si O O Si Si O Si O Si Si O O O O Si Si O O O O O O O Si Si O O O Si Si Si O O Si O O O Si O O O Si O Hf Hf O Hf O O O Hf O O Hf O O O O O O Hf Hf Hf O O O O Hf O Hf Hf O O Hf Hf O O Hf O Hf Hf O Hf O Hf O Hf O O O O O Hf O O Hf O O O Hf O O O O O O O O O O O Hf O Hf O Ge O Th O Th O O O Th O O O Th Ge O Th O O O O O Th O", "tags": "110110010111001001101111011001000100010100000111100100100011011010001010111222122112212221121211222211121221122221121111221122121121211221221112111111111111111111111111", "positions_angstrom": [[4.353, 9.695, 11.211], [3.622, 6.817, 9.395], [6.627, 9.704, 5.15], [10.344, 1.888, 13.683], [6.797, 7.075, 14.435], [6.718, 4.893, 7.344], [4.509, 2.993, 8.057], [5.884, 2.92, 8.903], [7.6, 8.615, 7.442], [0.167, 1.012, 12.324], [5.252, 5.658, 11.169], [7.006, 9.591, 9.783], [5.556, 5.339, 5.006], [1.045, 4.351, 5.667], [3.937, 9.936, 9.679], [8.348, 3.036, 8.007], [1.243, 9.675, 5.281], [7.469, 4.672, 9.969], [1.046, 6.217, 10.781], [0.204, 8.68, 6.057], [4.601, 8.115, 11.382], [7.148, 10.103, 11.312], [3.225, 10.065, 12.334], [1.05, 7.611, 9.904], [4.457, 6.346, 7.126], [8.332, 0.697, 11.26], [3.995, 6.667, 10.953], [7.862, 9.688, 6.227], [9.864, 2.401, 5.97], [2.56, 6.105, 11.503], [4.021, 10.445, 8.166], [7.293, 3.114, 5.559], [2.915, 6.08, 5.033], [0.86, 3.273, 9.63], [3.371, 5.82, 8.189], [4.822, 3.277, 6.477], [7.117, 3.914, 8.587], [10.104, 2.321, 10.115], [1.555, 5.878, 5.923], [6.802, 5.962, 10.699], [3.652, 4.265, 8.606], [3.831, 10.454, 5.046], [1.917, 5.953, 7.504], [3.85, 1.557, 8.256], [6.113, 4.17, 6.005], [9.9, 0.907, 10.874], [6.696, 7.052, 9.493], [0.71, 4.878, 9.922], [5.626, 0.161, 11.593], [1.891, 1.73, 5.899], [5.171, 9.845, 7.185], [2.12, 2.741, 10.486], [8.015, 0.734, 6.715], [0.844, 2.901, 6.403], [7.755, 7.558, 13.192], [9.223, 9.119, 5.549], [2.683, 10.059, 7.331], [0.941, 3.118, 8.017], [0.036, 8.698, 9.256], [7.578, 8.302, 9.009], [2.395, 0.167, 5.844], [6.711, 3.798, 15.126], [9.176, 7.829, 13.923], [8.362, 2.306, 6.536], [0.02, 10.148, 10.031], [4.749, 7.971, 5.127], [0.517, 7.113, 5.666], [4.431, 6.442, 5.512], [9.09, 8.015, 9.481], [0.293, 8.938, 7.664], [0.94, 3.114, 13.635], [5.069, 9.499, 5.586], [8.342, 8.561, 18.193], [6.766, 1.707, 19.666], [9.18, -0.021, 18.245], [4.042, 8.71, 22.008], [5.16, 6.961, 22.297], [6.524, -0.042, 23.769], [8.856, 2.533, 13.693], [4.041, 5.215, 22.008], [5.157, -0.04, 22.294], [0.642, 9.549, 17.841], [8.377, 5.291, 17.919], [7.823, 8.704, 23.398], [4.042, 1.712, 22.006], [0.641, 6.936, 19.942], [9.292, 5.207, 22.009], [6.569, 1.704, 21.811], [8.967, -0.046, 23.819], [4.648, 9.923, 14.684], [0.452, 9.634, 15.869], [2.574, 8.708, 23.401], [1.361, 5.091, 19.562], [3.718, 3.462, 23.821], [0.193, 1.709, 18.035], [2.573, 2.998, 19.061], [8.967, 3.453, 23.818], [5.157, 3.463, 22.294], [8.972, 6.956, 23.825], [7.82, 1.704, 23.395], [4.128, -0.308, 18.647], [5.58, 8.761, 18.179], [3.042, 8.36, 18.742], [2.572, 1.71, 23.396], [4.467, 6.964, 18.282], [1.276, 3.461, 23.77], [9.294, 8.704, 22.008], [1.316, 8.836, 19.631], [8.037, 6.944, 20.174], [10.411, 6.956, 22.3], [10.407, 3.456, 22.295], [1.323, 8.699, 21.817], [7.822, 5.205, 23.398], [7.874, -0.04, 19.849], [6.988, 8.587, 19.751], [3.724, 6.963, 23.827], [1.273, 1.656, 19.715], [4.408, 6.748, 16.361], [2.152, 5.037, 15.107], [5.379, 0.037, 20.198], [6.57, 8.702, 21.813], [6.53, 6.956, 23.771], [4.37, 3.697, 18.49], [5.703, 5.231, 18.192], [6.526, 3.459, 23.769], [2.572, 5.211, 23.4], [10.634, 3.454, 20.137], [1.319, 1.704, 21.813], [5.399, 3.399, 20.184], [9.292, 3.471, 18.214], [6.57, 5.206, 21.812], [9.506, 3.163, 16.196], [1.32, 5.204, 21.815], [0.617, 4.547, 17.812], [3.049, 1.805, 14.663], [3.718, -0.038, 23.819], [9.291, 1.703, 22.005], [10.494, -0.072, 20.12], [1.28, 6.955, 23.776], [1.276, -0.04, 23.77], [7.946, 3.462, 19.82], [7.077, 5.32, 19.721], [5.477, 6.978, 20.137], [10.408, -0.045, 22.295], [3.198, 5.462, 18.924], [3.422, 8.996, 13.899], [7.384, 8.964, 12.416], [0.786, 6.552, 14.103], [9.237, 5.362, 14.825], [4.713, 5.426, 14.707], [3.988, 3.478, 16.482], [0.367, 1.025, 14.961], [10.606, 7.567, 16.05], [8.447, 7.193, 16.313], [9.06, 9.869, 16.208], [3.356, 0.463, 16.99], [1.728, 8.933, 14.405], [4.894, 1.425, 15.752], [8.438, 3.78, 14.93], [4.198, 3.841, 13.19], [1.561, 3.148, 16.081], [5.306, 1.715, 18.153], [3.597, 7.266, 13.691], [2.557, 0.089, 19.834], [8.075, 1.693, 18.027], [7.635, 6.43, 11.99], [2.872, 2.344, 12.517], [0.088, 6.334, 12.034]]}, "run_times": ["melt and quench of 2 cells with the learned potential PET-MAD, 64 runs (168 atoms): 3,576 to 6,918 s each on 4 vCPUs (AMD EPYC, Intel Xeon).", "r²SCAN relaxation, 127 runs (168 atoms): 183 to 1,219 s each on 16 vCPUs (AMD EPYC, Intel Xeon).", "HSE06 single point, 4 runs (168 atoms): 518 to 1,259 s each on 16 vCPUs (AMD EPYC, Intel Xeon)."]}